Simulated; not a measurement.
{"formula": "ZnSb", "space_group": "Pbca", "property": "relaxed structure and ground state", "method": {"name": "PBE0", "program": "dft", "in_general": "The crystal is relaxed with density functional theory in a plane-wave PAW code, using PBE0, a hybrid functional with a quarter of exact exchange, with spin. DFT starts from a learned potential's guess (PET-MAD or PET-OMat) where that lies near the starting structure, and from the starting structure too where the guess goes far. A few collinear magnetic orders are tried wherever a moment survives, and the relaxation keeps the starting symmetry unless such an order lowers it. All this is at 0 K, for perfectly ordered crystals, without zero-point energy, spin–orbit coupling, a Hubbard U or long-range dispersion forces. Here r²SCAN relaxes each crystal first and searches its magnetic orders. PBE0 then relaxes it again on a coarser k-mesh, and its energy is corrected to the usual mesh by the change that r²SCAN shows between the two. In HSE06, where we tested it, that leaves an error of about 2 meV per atom in an insulator, and up to 20 in a metal. Where both functionals give a crystal no moments and a gap of over 0.15 eV, and r²SCAN shows that the coarser mesh displaces its structure, that is corrected in the same way."}, "structure": {"cell": {"a": 6.209, "b": 7.772, "c": 8.162}, "sites": [["Zn", "8c", 0.0406, 0.1082, 0.1287], ["Sb", "8c", 0.1413, 0.5817, 0.892]], "relaxed_in": "PBE0", "starting_structure": "a measured one from the Crystallography Open Database", "before_relaxation": {"space_group": "Pbca", "cell": {"a": 6.218, "b": 7.741, "c": 8.115}, "sites": [["Zn", "8c", 0.0461, 0.1115, 0.1327], ["Sb", "8c", 0.142, 0.5841, 0.8917]]}}, "values": {"volume_Å3_per_atom": 24.62, "density_g_per_cm3": 6.31, "formation_energy_eV_per_atom": -0.112, "band_gap_eV": 1.11, "least_direct_gap_eV": 1.46, "magnetic_order": "none"}, "measured": ["Measured at an unlisted temperature: a = 6.218 Å, b = 7.741 Å and c = 8.115 Å (Wyckoff, Crystal Structures, volume 1, 1963; COD 9008882). The relaxed volume is 0.8% larger. In the measured cell, the relaxed fractional coordinates put every atom within 0.06 Å of its measured place."], "notes_on_the_results": {"notes": ["Relaxed ZnSb: space group Pbca, 16 atoms in the primitive cell, 24.62 Å³ per atom, 6.31 g/cm³", "Neighbours: Zn has 4 Sb at 2.67 to 2.89 Å and 1 Zn at 2.74 Å. Sb has 4 Zn at 2.67 to 2.89 Å and 1 Sb at 2.79 Å.", "Formation energy: −0.112 eV per atom, from hcp Zn (space group P6_3/mmc) and rhombohedral Sb (space group R-3m).", "Magnetism: no moments.", "r²SCAN had relaxed the crystal to 24.45 Å³ per atom.", "Band gap (PBE0): 1.11 eV, indirect, from a point near k = (0.43, 0, 0) to a point near k = (0.27, 0.24, 0.12). At their nearest, the two edges' k-points lie 0.27 Å⁻¹ apart. The least direct gap is 1.46 eV, at a point near k = (0.47, 0, 0). On this structure r²SCAN's gap is 0.37 eV, and its least direct gap is 0.69 eV. Here k is in the reciprocal axes of the conventional cell."]}, "run_times": {"this_calculation": ["r²SCAN single point, 5 runs (16 atoms): from 7 s (36 k-points) to 37 s (24 k-points, spin-polarised) on 4 vCPUs (AMD EPYC), summing to 1.7 min.", "r²SCAN relaxation (16 atoms, 48 k-points, 6 steps): 34 s on 16 vCPUs (AMD EPYC).", "PBE0 relaxation (16 atoms, 36 k-points, 7 steps): 7.6 min on 16 vCPUs (AMD EPYC).", "r²SCAN single point with band energies, 3 runs (16 atoms, 72 k-points): from 9 s (bands at 45 k-points) to 14 s (bands at 44 k-points) on 16 vCPUs (AMD EPYC), summing to 37 s.", "r²SCAN single point with band energies, 2 runs (16 atoms, 72 k-points, bands at 7 k-points): 16 s each on 4 vCPUs (AMD EPYC).", "PBE0 single point (16 atoms, 54 k-points): 2.5 min on 16 vCPUs (AMD EPYC).", "PBE0 single point with band energies (16 atoms, 54 k-points, bands at 7 k-points): 5.0 min on 16 vCPUs (AMD EPYC).", "Together these used 4.5 vCPU-hours."]}}